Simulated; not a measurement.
{"formula": "PdAu2Ga6", "space_group": "Immm", "property": "Mössbauer parameters", "of": {"nucleus": "197Au"}, "method": {"name": "r²SCAN", "program": "dft", "known_error": "Those of linear gold(I) were 11 to 38% too small, and those of square-planar gold(III) up to 1.9 mm/s off, most of all where the measured one is near zero."}, "notes": ["Spin–orbit coupling is left out, which can move the gradients at and beside Au. In our tests it moved some heavy elements' by next to nothing, and Bi's in Bi₂Se₃ by over half.", "The line was fitted to shifts from −1.47 to +2.45 mm/s, so one outside that range may be further off."], "values": {"sites": {"Au": {"isomer_shift_mm_per_s": null, "quadrupole_splitting_mm_per_s": 0.12, "Vzz_1e21_V_per_m2": 1.04, "asymmetry": 0.75, "Vzz_axis": "along c"}}}, "structure": {"cell": {"a": 4.261, "b": 6.058, "c": 12.808}, "sites": [["Pd", "2a", 0, 0, 0], ["Au", "4i", 0, 0, 0.3338], ["Ga", "4h", 0, 0.2615, 0.5], ["Ga", "8l", 0, 0.244, 0.1624]], "relaxed_in": "r²SCAN", "starting_structure": "a guess, made by putting other elements into another crystal's structure, and relaxing or resizing it with learned potentials"}, "ground_state": {"method": "r²SCAN", "program": "dft", "energy_above_hull_meV_per_atom": 0, "magnetic_order": "none"}, "notes_on_the_results": {"notes": ["The parameters are for atoms at rest. Velocities are for the γ ray of 77.3 keV. The splitting has the sign of eQVzz, for the ground level's tabulated quadrupole moment Q of +547 mb (Stone, IAEA, INDC(NDS)-0833, 2021).", "At Au the isomer shift comes out as +4.57 mm/s.", "At Au, a coarser mesh of k-points changes the quadrupole splitting by 0.02 mm/s.", "By Löwdin's projections in the DFT code, Au's d orbitals hold 9.50 electrons, and dxy + dx²−y² − (dxz + dyz)/2 − dz² is 0.00, with z along the axis of Vzz. These counts move charge from anions to cations, so they compare only between sites with like neighbours, and to about 0.03 electron. A positive imbalance makes Vzz more positive, but uneven p orbitals, which aren't counted, often outweigh it.", "The isomer shift is against a source in Pt, from the density at the nucleus by a straight line that is fitted to the measured shifts of 12 sites. It misses those by nearly a fifth of their range, so the shift isn't given as a value."]}, "run_times": {"this_property": ["r²SCAN single point with electric field gradients (9 atoms, 2,560 k-points): 2.3 min on 4 vCPUs (Intel Xeon).", "r²SCAN single point with electric field gradients on a coarser k-mesh as a check (9 atoms, 1,125 k-points): 70 s on 4 vCPUs (Intel Xeon).", "r²SCAN single point (9 atoms, 540 k-points): 30 s on 4 vCPUs (AMD EPYC).", "Together these used 16 vCPU-minutes."]}}